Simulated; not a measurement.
{"formula": "C12H8BrFO", "space_group": "Cc", "property": "orbital make-up of the electronic states", "method": {"name": "r²SCAN+rVV10, with Löwdin's projections of the states", "program": "our DFT code", "known_error": "In our tests on 61 crystals, our DFT code and VASP agreed within 0.05 eV on a centre and 1 point on a share nine times in ten, but another choice of orbitals often changes a share by 10 to 60% of itself, and typically moves a centre by 0.1 eV, or by 0.3 for an early metal's d and 0.7 for a metal's p."}, "notes": ["Our DFT code projects the states on free atoms' orbitals, made orthogonal by Löwdin's method, and our own script averages over energy, so counts and shares are approximate.", "A shell's centre is the mean energy of the middle 80% of its filled states, over all its element's atoms, and its marks are the means around their 10% and 90% points. Its count includes its share of the bonds, so a formally empty shell has one too.", "Energies are from the valence-band top, and states are counted down to −12 eV. A shell may have gaps between its marks, so its centre is a mean and needn't be a level. Weight in a distant band can pull a mark far out, and the centre too.", "The shares of the highest filled and the lowest empty state are means over any states that are degenerate with them. Those within 0.3 eV can differ, since a flatter band nearby can outweigh that state.", "The rest of the states lies in shells that aren't named, such as most elements' outer s, or in no orbital, as between the atoms.", "These states are calculated without spin–orbit coupling, which would split Br 4p.", "The remaining notes are on the crystal's structure and ground state.", "In a crystal of molecules, the gap in r²SCAN+rVV10 was typically 35 to 45% narrower than by G₀W₀ in our tests."], "caution": "Some of these results are doubtful; see the notes after them.", "values": {"filled_shells": {"C 2p": {"electrons_per_atom": 2.8, "centre_eV": -5.08, "lower_mark_eV": -9.9, "upper_mark_eV": -1.1}, "H 1s": {"electrons_per_atom": 0.7, "centre_eV": -6.16, "lower_mark_eV": -10.2, "upper_mark_eV": -3.5}, "O 2p": {"electrons_per_atom": 4.3, "centre_eV": -5.14, "lower_mark_eV": -9.9, "upper_mark_eV": -1.2}, "Br 4p": {"electrons_per_atom": 5.0, "centre_eV": -2.56, "lower_mark_eV": -5.7, "upper_mark_eV": -1.0}, "F 2p": {"electrons_per_atom": 5.3, "centre_eV": -6.07, "lower_mark_eV": -9.1, "upper_mark_eV": -3.3}}, "shares_within_0.3_eV_of_the_valence_band_top_percent": {"C 2p": 68, "O 2p": 19, "Br 4p": 8, "F 2p": 4, "the rest": 1}, "shares_within_0.3_eV_of_the_conduction_band_bottom_percent": {"C 2p": 90, "H 1s": 1, "Br 4p": 1, "the rest": 8}, "shares_of_the_highest_filled_state_percent": {"C 2p": 65, "O 2p": 19, "Br 4p": 10, "F 2p": 4, "the rest": 1}, "shares_of_the_lowest_empty_state_percent": {"C 2p": 91, "the rest": 8}}, "structure": {"cell": {"a": 5.87, "b": 22.965, "c": 7.314, "beta": 93.66}, "sites": [["C", "4a", 0, 0.0074, 0], ["C", "4a", 0.0138, 0.2987, 0.6712], ["C", "4a", 0.0404, 0.3025, -0.0029], ["C", "4a", 0.1344, 0.1183, 0.8944], ["C", "4a", 0.2056, 0.0159, 0.92], ["C", "4a", 0.2142, 0.331, 0.6698], ["C", "4a", 0.242, 0.3337, 0.9988], ["C", "4a", 0.2739, 0.0707, 0.865], ["C", "4a", 0.3309, 0.348, 0.8327], ["C", "4a", 0.3621, 0.445, 0.5304], ["C", "4a", 0.4319, 0.3898, 0.4793], ["C", "4a", 0.4247, 0.2158, 0.3366], ["H", "4a", 0.1825, 0.1615, 0.8521], ["H", "4a", 0.2022, 0.4508, 0.5944], ["H", "4a", 0.2686, 0.2406, 0.3412], ["H", "4a", 0.3281, 0.3465, 0.128], ["H", "4a", 0.4333, 0.0766, 0.8006], ["H", "4a", 0.4298, 0.2152, 0.0426], ["H", "4a", 0.4474, 0.4643, 0.0396], ["H", "4a", 0.4899, 0.3719, 0.8307], ["O", "4a", 0.2958, 0.3416, 0.5006], ["Br", "4a", 0.3976, 0.0493, 0.3879], ["F", "4a", 0.4525, 0.2104, 0.6593]], "relaxed_in": "r²SCAN+rVV10", "starting_structure": "a measured one from the Crystallography Open Database"}, "ground_state": {"method": "r²SCAN+rVV10", "program": "our DFT code", "energy_above_hull_meV_per_atom": 252, "magnetic_order": "none"}, "notes_on_the_results": {"notes": ["What a shell has below the lowest energy that is counted, as in the 2s bands of N, O and F, is left out, so its count can be short. That limit may run through a band here, so the marks and centres of H 1s may depend on it."]}, "run_times": {"this_property": ["Our DFT code, r²SCAN+rVV10 single point with density of states (46 atoms, 100 k-points, 800-point k-mesh for the density of states): 3.5 min on 16 vCPUs (AMD EPYC)."]}}